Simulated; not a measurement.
{"formula": "Ca2PdSn3", "space_group": "Cm", "property": "Bader charges", "method": {"name": "r²SCAN, with Bader's analysis of the density", "program": "our DFT code", "known_error": "In our tests on over 100 crystals, our DFT code's and VASP's mean charges of an element differed by 0.01 e in the median, and by about 0.3 e at most, in perchlorates, where our DFT code's match a calculation with all the electrons."}, "notes": ["Sites are numbered by element in the order of the structure's list, and are given only where an element's atoms differ by 0.05 e or more.", "A Bader charge is not an oxidation state: in a salt it's usually smaller, and in an alloy it also counts how the atoms share the space.", "Our own script averages the atoms' charges, and gives any maximum of the density on a bond between two like atoms of a non-metal or metalloid to those atoms.", "Electrons between the atoms, as in an electride, count as an atom's unless the density has a maximum there.", "The values leave out spin–orbit coupling."], "values": {"mean_charges_e": {"Ca": 1.37, "Pd": -1.09, "Sn": -0.55}, "charges_of_unlike_sites_e": {"Sn1": -0.57, "Sn2": -0.66, "Sn3": -0.42}, "mean_basin_volumes_Å3": {"Ca": 15.2, "Pd": 27.3, "Sn": 31.6}}, "structure": {"cell": {"a": 10.998, "b": 4.898, "c": 7.669, "beta": 132.47}, "sites": [["Ca", "2a", 0, 0, 0], ["Ca", "2a", 0.0994, 0, 0.5949], ["Pd", "2a", 0.3632, 0, 0.552], ["Sn", "2a", 0.3778, 0, 0.2063], ["Sn", "2a", 0.6782, 0, 0.9541], ["Sn", "2a", 0.7201, 0, 0.4059]], "relaxed_in": "r²SCAN", "starting_structure": "a calculated one from the Alexandria database"}, "ground_state": {"method": "r²SCAN", "program": "our DFT code", "energy_above_hull_meV_per_atom": 54, "magnetic_order": "none"}, "run_times": {"this_property": ["Our DFT code, r²SCAN single point with Bader charges (6 atoms, 576 k-points): 38 s on 4 vCPUs (AMD EPYC)."]}}